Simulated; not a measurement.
{"formula": "CaMgSiO4", "space_group": "Pnma", "property": "relaxed structure and ground state", "method": {"name": "rev-vdW-DF2", "program": "VASP 6.6.1", "in_general": "The crystal is relaxed with density functional theory in VASP, a plane-wave PAW code, using rev-vdW-DF2, a nonlocal van der Waals functional, with spin. DFT starts from a learned potential's guess (PET-MAD or PET-OMat) where that lies near the starting structure, and from the starting structure too where the guess goes far. A few collinear magnetic orders are tried wherever a moment survives, and the relaxation keeps the starting symmetry unless such an order lowers it. All this is at 0 K, for perfectly ordered crystals, without zero-point energy, spin–orbit coupling or a Hubbard U. VASP gives the energies, forces and stresses, and our own optimiser moves the atoms and the cell, with the stress corrected for the finite cutoff."}, "structure": {"cell": {"a": 11.1, "b": 6.381, "c": 4.843}, "sites": [["Ca", "4c", 0.2235, 0.25, 0.4787], ["Mg", "4a", 0, 0, 0], ["Si", "4c", 0.4186, 0.25, 0.9121], ["O", "4c", 0.0521, 0.25, 0.7473], ["O", "4c", 0.4224, 0.25, 0.2487], ["O", "8d", 0.1479, 0.5438, 0.272]], "relaxed_in": "rev-vdW-DF2", "starting_structure": "a measured one from the Crystallography Open Database", "before_relaxation": {"space_group": "Pnma", "cell": {"a": 11.11, "b": 6.389, "c": 4.828}, "sites": [["Ca", "4c", 0.2232, 0.25, 0.4775], ["Mg", "4a", 0, 0, 0], ["Si", "4c", 0.4184, 0.25, 0.911], ["O", "4c", 0.051, 0.25, 0.746], ["O", "4c", 0.4223, 0.25, 0.2457], ["O", "8d", 0.1475, 0.5457, 0.2733]]}}, "values": {"volume_Å3_per_atom": 12.25, "density_g_per_cm3": 3.03, "formation_energy_eV_per_atom": -3.123, "band_gap_eV": 4.68, "least_direct_gap_eV": 4.68, "magnetic_order": "none"}, "measured": ["Measured at an unlisted temperature: a = 11.110 Å, b = 6.389 Å and c = 4.828 Å (Pilati et al., Acta Crystallographica B, 1995; COD 2101344). The relaxed volume is 0.1% larger. In the measured cell, the relaxed fractional coordinates put every atom within 0.02 Å of its measured place."], "notes_on_the_results": {"notes": ["Relaxed CaMgSiO₄: space group Pnma, 28 atoms in the primitive cell, 12.25 Å³ per atom, 3.03 g/cm³", "Neighbours: Ca has 6 O at 2.28 to 2.47 Å [CaO₆ octahedron, angles 66 to 110°]. Mg has 6 O (2 at 2.09, 2 at 2.12 and 2 at 2.18 Å) [MgO₆ octahedron, angles 76 to 104°]. Si has 4 O (1 at 1.63, 2 at 1.65 and 1 at 1.67 Å) [SiO₄ tetrahedron, angles 102 to 116°]. O1 has 1 Si at 1.67 Å, 2 Mg at 2.09 Å and 1 Ca at 2.30 Å. O2 has 1 Si at 1.63 Å, 2 Mg at 2.18 Å and 1 Ca at 2.47 Å. O3 has 1 Si at 1.65 Å, 1 Mg at 2.12 Å and 2 Ca at 2.28 and 2.41 Å. The shortest Mg–Si distance is 2.71 Å, Ca–Si 3.02 Å, Mg–Mg 3.19 Å, Ca–Mg 3.46 Å and Si–Si 3.76 Å.", "Formation energy: −3.123 eV per atom, from fcc Ca (space group Fm-3m), hcp Mg (space group P6_3/mmc), Si (space group Fd-3m) and O₂ molecules.", "Magnetism: no moments survive from a start with parallel spins.", "Band gap (rev-vdW-DF2): 4.68 eV, direct, at Γ."]}, "run_times": {"this_calculation": ["VASP, rev-vdW-DF2 single point, 2 runs (28 atoms): 2.6 min (18 k-points, spin-polarised, light settings) and 2.7 min (60 k-points) on 32 vCPUs (AMD EPYC).", "The learned potential PET-OMat, finite-difference Hessian to precondition DFT's relaxation (28 atoms): 13 s on 4 vCPUs (AMD EPYC).", "VASP, rev-vdW-DF2 relaxation (28 atoms, 18 k-points, 3 steps): 3.8 min on 32 vCPUs (AMD EPYC).", "VASP, rev-vdW-DF2 single point with band energies (28 atoms, 24 k-points, bands at 70 k-points): 3.3 min on 32 vCPUs (AMD EPYC).", "Together these used 6.6 vCPU-hours."]}}